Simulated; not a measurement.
{"formula": "PrEuCuS3", "space_group": "Pnma", "property": "magnetic ground state among collinear orders", "method": {"name": "r²SCAN", "program": "our DFT code", "known_error": "On compounds whose moments are Eu's in our tests, it told rightly whether a magnet has a net moment or is an antiferromagnet in 40 of 65, gave a net moment to 25 of the 51 antiferromagnets, and gave moments to all 6 that have no magnetic order. Its competing phases and elements may have used one too. Put on one zero, their energies agreed within 0.13 meV per atom in nine of ten, but about one magnetic run in fifty ended in another state."}, "notes": ["The moments are spins alone, and a site's is that within a sphere whose radius is about 0.4 of its atom's shortest bond.", "Pr is calculated as trivalent, with its 4f electrons held in the core, so their moment and levels are left out. Its PAW file is pslibrary's, regenerated with an added f projector that was set by agreement with VASP.", "r²SCAN can make the volume of a compound of divalent Eu 5% too small.", "r²SCAN puts europium's filled 4f states too high, so the real gap may be much wider than r²SCAN's."], "caution": "Some of these results are doubtful; see the notes after them.", "values": {"magnetic_order_without_the_4f_moments_of_Pr": "antiferromagnetic", "kind_of_order_is_decided_in_this_method": false, "net_moment_without_the_4f_moments_of_Pr_μB_per_formula_unit": 0.0, "site_moments_without_the_4f_moments_of_Pr_μB": {"Eu": [6.8, -6.8]}, "list_of_orders": [{"order": "the ground state's order (spins opposed in none of the Eu–Eu pairs at 4.05 Å, all at 4.53 Å, none at 6.27 Å and all at 7.36 Å)", "energy_meV_per_magnetic_atom": -0.7}, {"order": "parallel spins", "energy_meV_per_magnetic_atom": 0}, {"order": "spins opposed in none of the Eu–Eu pairs at 4.05 Å, none at 4.53 Å, half at 6.27 Å and none at 7.36 Å", "energy_meV_per_magnetic_atom": 0.1}, {"order": "spins opposed in none of the Eu–Eu pairs at 4.05 Å, none at 4.53 Å, half at 6.27 Å and all at 7.36 Å", "energy_meV_per_magnetic_atom": 0.4}, {"order": "spins opposed in all of the Eu–Eu pairs at 4.05 Å, half at 4.53 Å, half at 6.27 Å and half at 7.36 Å", "energy_meV_per_magnetic_atom": 6.8}]}, "structure": {"cell": {"a": 11.123, "b": 4.047, "c": 11.473}, "sites": [["Pr", "4c", 0.0136, 0.25, 0.1825], ["Eu", "4c", 0.1819, 0.25, 0.5066], ["Cu", "4c", 0.257, 0.25, 0.7848], ["S", "4c", 0.1191, 0.25, 0.9418], ["S", "4c", 0.2789, 0.25, 0.1929], ["S", "4c", 0.4487, 0.25, 0.8627]], "relaxed_in": "r²SCAN", "starting_structure": "a calculated one from the Materials Project"}, "ground_state": {"method": "r²SCAN", "program": "our DFT code", "energy_above_hull_meV_per_atom": 0}, "notes_on_the_results": {"notes": ["By their coarse meshes of k-points, the list's energies can be several meV off.", "The magnetic order is undecided, since the lowest states are too close to rank with confidence. One of them has a net moment of 7.0 μB per formula unit, and the values are for another. Spins are parallel out to 4.05 Å, and opposed in all of the Eu–Eu pairs at 4.53 Å and in none at 6.27 Å. The spins form alternating (011) layers, 2.0 Å apart.", "This is the lowest state found from 11 collinear starts. The list's distances and energies, per Eu, are from rougher runs with fewer k-points, on the structure relaxed from parallel spins. With the full k-points, and relaxed only where that promised a gain, this state lies 0.6 meV per Eu below parallel spins. Relaxing this order promised next to no gain, so its structure is the one to which the parallel start relaxed. The list leaves out further states, from +0.6 up."]}}